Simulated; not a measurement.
{"formula": "C4H4CdN6S4", "space_group": "C2/c", "property": "band gap", "method": {"name": "HSE06, without phonons or spin–orbit coupling, but for the values that name the coupling", "program": "dft", "known_error": "In our tests on 150 semiconductors to which it gave 1 to 4 eV, HSE06 missed the measured gap by 0.3 eV on average, and was up to about 1 eV too narrow in ionic ones."}, "notes": ["HSE06's band edges were sought on its k-mesh, at points where the ground state's bands lie at or near their edges, and where its own levels pointed to a narrower gap. So a place that symmetry doesn't fix is usually taken from those bands, and is only rough.", "Coordinates of k are in the reciprocal axes of the conventional cell."], "structure": {"cell": {"a": 12.344, "b": 10.803, "c": 7.709, "beta": 93.05}, "sites": [["Cd", "4e", 0, 0.0816, 0.25], ["C", "8f", 0.1115, 0.3789, 0.6273], ["C", "8f", 0.1241, 0.1576, 0.58], ["N", "8f", 0.0543, 0.3411, 0.4874], ["N", "8f", 0.0631, 0.2169, 0.4632], ["N", "8f", 0.117, 0.4964, 0.6786], ["H", "8f", 0.0611, 0.4417, 0.1274], ["H", "8f", 0.1635, 0.4811, 0.2856], ["S", "8f", 0.1497, -0.001, 0.0668], ["S", "8f", 0.1789, 0.2578, 0.7397]], "relaxed_in": "r²SCAN+rVV10", "starting_structure": "a measured one from the Crystallography Open Database"}, "values": {"band_gap_eV": 3.63, "gap_type": "indirect", "valence_top_at": "Γ", "conduction_bottom_at": "near k = (0.47, 0, −0.41)", "least_direct_gap_eV": 3.74, "least_direct_gap_at": "near k = (0.45, 0.22, −0.46)", "band_gap_with_spin_orbit_eV": 3.63}, "ground_state": {"method": "r²SCAN+rVV10", "program": "dft", "energy_above_hull_meV_per_atom": 215, "band_gap_eV": 2.84, "magnetic_order": "none"}, "notes_on_the_results": {"notes": ["Spin–orbit coupling doesn't change the gap in r²SCAN on this structure, and so is taken not to change HSE06's."]}, "run_times": {"this_property": ["HSE06 single point with band energies (38 atoms, 3×3×3 k-mesh, bands at 7 k-points): 40 s on 32 vCPUs (Intel Xeon).", "r²SCAN single point (38 atoms, 24 k-points): 20 s on 4 vCPUs (AMD EPYC).", "r²SCAN single point (38 atoms, 80 k-points): 13 s on 16 vCPUs (AMD EPYC).", "r²SCAN single point with band energies, 3 runs (38 atoms, 24 k-points): from 9 s (bands at 17 k-points) to 18 s (bands at 68 k-points) on 16 vCPUs (AMD EPYC), summing to 41 s.", "r²SCAN+SOC single point with band energies (38 atoms, 24 k-points, with a search for the band edges over many further k-points): 23 s on 16 vCPUs (AMD EPYC).", "Together these used 43 vCPU-minutes.", "Of these, the runs added for a study of the band edges with spin–orbit coupling (methods run: r²SCAN, r²SCAN+SOC) used 22 vCPU-minutes.", "A calculation may also rest on runs that weren't added for it."]}}